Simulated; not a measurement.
{"formula": "C3H3Br2Cu2N3", "space_group": "P6_3mc", "property": "band gap", "method": {"name": "HSE06, without phonons or spin–orbit coupling, but for the values that name the coupling", "program": "dft", "known_error": "In our tests on 80 compounds of Cu or Ag, HSE06 missed the measured gap by 0.35 eV on average, and was usually too narrow."}, "notes": ["HSE06's band edges were sought on its k-mesh, at points where the ground state's bands lie at or near their edges, and where its own levels pointed to a narrower gap. So a place that symmetry doesn't fix is usually taken from those bands, and is only rough.", "Coordinates of k are in the reciprocal axes of the conventional cell.", "The remaining notes are on the crystal's structure and ground state.", "r²SCAN binds monovalent Cu in halides too weakly against divalent Cu and the metal, by 0.3 to 0.5 eV for each Cu atom in our tests against measurement. So it makes the real CuCl, CuBr and CuI unstable, and halides with less Cu too stable."], "structure": {"cell": {"a": 14.071, "c": 6.31}, "sites": [["Cu", "6c", 0.0988, 0.9012, 0], ["Cu", "6c", 0.4649, 0.5351, 0.4847], ["C", "6c", 0.2416, 0.7584, 0.472], ["C", "12d", 0.1081, 0.3775, 0.238], ["N", "6c", 0.1672, 0.8328, 0.1625], ["N", "12d", 0.1424, 0.4521, 0.3929], ["H", "6c", 0.2684, 0.7316, 0.6094], ["H", "12d", 0.0267, 0.3487, 0.1738], ["Br", "6c", 0.095, 0.905, 0.622], ["Br", "6c", 0.4404, 0.5596, 0.8747]], "relaxed_in": "r²SCAN+rVV10", "starting_structure": "a measured one from the Crystallography Open Database"}, "values": {"band_gap_eV": 1.98, "gap_type": "indirect, but nearly direct", "valence_top_at": "Γ", "conduction_bottom_at": "near k = (0, 0, 0.39)", "least_direct_gap_eV": 2.0, "least_direct_gap_at": "Γ", "band_gap_with_spin_orbit_eV": 1.95}, "ground_state": {"method": "r²SCAN+rVV10", "program": "dft", "energy_above_hull_meV_per_atom": 186, "band_gap_eV": 0.93, "magnetic_order": "none"}, "notes_on_the_results": {"notes": ["The gap with spin–orbit coupling is HSE06's, less the 0.03 eV that the coupling takes from the gap in r²SCAN on this structure."]}, "run_times": {"this_property": ["HSE06 single point with band energies (78 atoms, 12 k-points, bands at 1 k-point): 2.3 min on 32 vCPUs (Intel Xeon).", "r²SCAN single point, 2 runs (78 atoms): 14 s (16 k-points) and 32 s (54 k-points) on 16 vCPUs (AMD EPYC).", "r²SCAN single point with band energies, 2 runs (78 atoms, 45 k-points): 34 s (bands at 9 k-points) and 75 s (bands at 37 k-points) on 16 vCPUs (AMD EPYC).", "r²SCAN+SOC single point with band energies (78 atoms, 20 k-points, with a search for the band edges over many further k-points): 6.7 min on 16 vCPUs (AMD EPYC).", "Together these used 3.7 vCPU-hours.", "Of these, the runs added for a study of the band edges with spin–orbit coupling (methods run: r²SCAN, r²SCAN+SOC) used 2.5 vCPU-hours.", "A calculation may also rest on runs that weren't added for it."]}}